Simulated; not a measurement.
{"material": "amorphous SiO₂/largely crystalline HfO₂ with an oxide layer of 50% In and 50% Th", "family": "dipole layers between amorphous silica and largely crystalline hafnia", "design": {"dopant": "Th", "codopant": "In", "share": 50}, "added_cations_1e14_per_cm2": {"In": 3.63, "Th": 3.63}, "method": "Learned potentials made this structure. NEP89 quenched the two films, and PET-MAD relaxed them, and then, with every mass set to 25 u, melted the middle of the stack at 5000 K, held it at 3200 K for 4.5 ps, cooled it to 1400 K in 9 ps and then to 100 K, and relaxed it. r²SCAN at 500 eV (PAW, Γ point, dipole correction) then relaxed it for up to 12 steps, towards 0.12 eV/Å. Atoms tagged 0 stayed where the potentials put them, and those tagged 2 moved as one body. The undoped stacks' and crystalline oxides' values were calculated beforehand in the DFT code, with the same PAW files. A threshold shift is the vacuum step of a blank, which is the same stack with a layer of HfO₂, less this stack's.", "check_against_measurements": "This method missed its check: for six elements, differences between mean shifts were 0.32 V off, where 0.25 was allowed and predicting no change gives 0.44. That supports a large change's direction, and not its size. The other quantities are unchecked. No measured shift was compared for In. No measured shift was compared for Th.", "limits": "There is no silicon channel, gate metal or fixed charge, and the layer was put at the interface by hand. The potentials have no explicit long-range electrostatics. PET-MAD's energies favour large dipoles more than r²SCAN's do, so it probably exaggerates differences between layers. The slab's free faces can set its gap. The melt's height is fixed by an assumed volume for each oxide, which the added thickness mostly repeats.", "note": "This is one small glass. Its step scatters from glass to glass by 0.6 to 1.2 V, depending on the layer, so only the mean of many is a prediction. A state's shares are as the DFT code divides it among the atoms, and another division would give other shares.", "zero_of_the_shifts": "The blank only adds HfO₂ to HfO₂, which should shift nothing, yet its vacuum step lies 0.26 ± 0.05 V from that of the stack with no layer, for an unknown cause. So the zero of these shifts is unsure by about that much, and those from the blank were mostly more negative than the measured ones. This layer's mean shift is negative from the blank and positive from the stack with no layer, so the calculation doesn't show which way it moves a threshold.", "threshold_shift_of_all_cells_V": {"mean": -0.2, "standard_error": 0.065, "cells": 126, "mean_from_the_stack_with_no_layer": 0.063}, "r2SCAN": {"vacuum_step_hafnia_less_silica_eV": -1.942, "slab_gap_eV": 3.589, "highest_filled_state_shares": {"Si": 0.0, "O": 0.95, "Hf": 0.03, "In": 0.0, "Th": 0.01}, "lowest_empty_state_shares": {"Si": 0.02, "O": 0.56, "Hf": 0.1, "In": 0.28, "Th": 0.04}, "threshold_shift_V": 0.468, "largest_force_left_eV_per_angstrom": 0.073, "dopants": {"In": {"effective_coordination_number": 4.66, "oxygen_bond_angstrom": 2.117, "share_of_its_oxygens_on_Si": 0.53, "share_of_its_oxygens_on_Hf": 0.47}, "Th": {"effective_coordination_number": 5.55, "oxygen_bond_angstrom": 2.329, "share_of_its_oxygens_on_Si": 0.41, "share_of_its_oxygens_on_Hf": 0.55}}, "Si_O_Si_bridges": 40, "oxygens_on_one_Si": 16, "O_O_bonds": 0}, "structure_from_the_learned_potentials": {"cell_angstrom": [10.5, 10.5, 29.0], "elements": "Si Si O O O O O Si O O Si O O O Si O O O Si O O Si Si O O O O Si O O O O Si O Si O Si O Si O O O O O Si O Si Si Si O O Si Si O O O O O O Si O O O O O Si O Si Si O Si O O O O Hf O Hf Hf Hf O O O O O O Hf Hf Hf O O O Hf Hf Hf O O O O O Hf O O O O Hf Hf O O Hf O Hf O O O Hf Hf O O O Hf Hf O O Hf O Hf Hf O Hf O Hf O O O O O O O O O O O O O In O O O In Th O O Th O O O O In Th O O Th O In O", "tags": "0001110101000000110010010001101100011110110111111000000001011011000101102221221221121121121221121121222211112222121212121211112221221111111122221111111111111111111111", "positions_angstrom": [[7.484, 8.54, 6.106], [7.099, 0.85, 6.095], [1.597, 6.34, 5.764], [3.489, 1.736, 10.506], [2.106, 3.08, 13.734], [6.178, 8.853, 11.671], [4.735, 9.194, 8.773], [0.625, 6.565, 12.107], [6.748, 2.186, 5.228], [9.791, 2.682, 11.349], [2.865, 2.581, 6.231], [6.34, 3.605, 7.339], [8.898, 7.745, 6.153], [1.711, 3.65, 5.794], [1.023, 4.974, 6.405], [5.766, 0.5, 6.994], [0.101, 2.577, 16.789], [1.506, 5.39, 12.781], [5.43, 6.338, 5.87], [4.28, 2.982, 5.591], [5.804, 0.904, 11.992], [6.027, 9.98, 8.245], [9.657, 0.68, 7.925], [9.798, 4.548, 9.516], [5.428, 6.012, 7.485], [2.886, 7.628, 7.721], [1.308, 4.886, 8.007], [1.65, 4.595, 14.142], [0.819, 6.353, 10.502], [9.919, 5.189, 6.214], [6.543, 0.193, 9.57], [5.678, 3.692, 11.896], [6.574, 5.019, 8.122], [10.076, 2.051, 8.719], [5.82, 3.424, 5.798], [8.308, 0.114, 11.203], [6.62, 10.34, 11.143], [2.983, 9.896, 12.289], [6.873, 5.933, 15.116], [6.456, 7.503, 5.44], [1.501, 3.202, 10.004], [7.253, 2.299, 13.734], [7.07, 8.876, 7.654], [9.75, 6.672, 12.923], [5.132, 4.853, 10.818], [6.356, 4.997, 9.728], [6.221, 3.518, 13.43], [1.802, 9.18, 11.443], [9.446, 9.591, 10.494], [3.097, 2.569, 7.83], [2.08, 8.963, 5.635], [1.762, 10.338, 6.465], [2.645, 7.499, 6.116], [8.332, 1.097, 7.115], [2.472, 10.2, 7.909], [7.482, 9.965, 5.294], [10.321, 6.966, 8.164], [2.485, 8.698, 10.075], [4.007, 6.961, 5.427], [0.36, 5.71, 9.097], [0.397, 9.964, 11.199], [2.395, 1.121, 5.71], [9.496, 9.951, 8.945], [3.907, 4.222, 9.934], [0.201, 0.15, 6.794], [9.241, 6.435, 7.043], [7.943, 5.784, 7.734], [10.386, 3.076, 9.933], [3.154, 8.936, 8.643], [4.771, 6.182, 11.711], [3.01, 2.906, 9.479], [5.884, 4.93, 5.142], [5.752, 4.069, 21.842], [5.754, 7.57, 21.835], [8.28, 0.576, 22.036], [3.716, 7.719, 19.829], [8.277, 7.574, 22.033], [4.496, 0.569, 23.419], [6.533, 9.071, 18.539], [9.745, 4.072, 23.431], [3.026, 7.566, 22.026], [2.623, 5.325, 15.227], [5.623, 5.693, 16.13], [0.505, 0.582, 21.837], [2.515, 0.88, 15.078], [2.884, 5.894, 20.262], [4.497, 4.067, 23.424], [6.644, 2.428, 18.363], [9.884, 4.656, 16.814], [5.786, 2.321, 23.799], [5.979, 2.269, 16.494], [0.501, 4.069, 21.848], [9.746, 7.572, 23.42], [9.883, 8.625, 17.23], [0.885, 2.029, 15.039], [3.346, 2.315, 23.853], [3.014, 3.648, 17.657], [0.247, 4.22, 14.928], [0.537, 9.324, 23.782], [8.034, 7.725, 17.97], [1.914, 9.32, 22.314], [0.503, 7.568, 21.837], [3.03, 0.572, 22.028], [3.347, 9.317, 23.84], [0.182, 6.572, 16.772], [3.529, 0.466, 19.735], [9.218, 3.938, 19.951], [2.425, 9.273, 20.226], [8.596, 5.827, 23.852], [9.749, 0.573, 23.422], [5.756, 0.58, 21.84], [1.91, 2.32, 22.327], [1.585, 7.882, 12.396], [5.785, 9.32, 23.786], [7.831, 5.529, 20.039], [7.162, 5.822, 22.324], [3.434, 9.946, 16.097], [8.277, 4.073, 22.045], [0.168, 4.555, 18.675], [3.347, 5.822, 23.85], [7.055, 5.906, 18.225], [7.164, 9.324, 22.323], [6.972, 4.842, 13.932], [3.426, 8.088, 15.097], [8.892, 0.467, 19.826], [5.392, 9.736, 16.899], [4.494, 7.567, 23.414], [1.909, 5.817, 22.327], [8.598, 9.323, 23.851], [2.147, 7.069, 16.358], [0.536, 5.824, 23.798], [7.162, 2.323, 22.329], [3.085, 7.389, 17.986], [7.702, 2.407, 20.216], [7.519, 9.473, 20.246], [8.137, 5.725, 16.156], [10.043, 9.76, 18.805], [5.7, 4.33, 18.413], [8.269, 3.92, 18.024], [7.8, 9.897, 13.596], [8.598, 2.322, 23.858], [5.785, 5.821, 23.791], [0.538, 2.319, 23.801], [3.026, 4.068, 22.042], [2.792, 0.575, 17.898], [8.2, 8.024, 12.815], [8.703, 9.636, 16.142], [4.822, 3.2, 14.222], [1.347, 8.938, 16.442], [4.506, 3.878, 16.219], [3.955, 4.037, 19.766], [5.633, 7.162, 18.924], [10.121, 2.098, 19.605], [3.8, 1.499, 12.698], [2.426, 2.275, 20.2], [7.533, 0.572, 18.225], [8.907, 8.157, 10.855], [4.859, 9.483, 19.601], [1.344, 2.388, 18.394], [4.557, 8.055, 13.065], [4.988, 1.927, 19.376], [4.781, 10.21, 14.359], [6.946, 0.284, 15.344], [6.679, 7.332, 14.25], [8.818, 1.528, 12.643], [10.047, 1.088, 14.148]]}, "structure_after_r2SCAN": {"cell_angstrom": [10.5, 10.5, 29.0], "elements": "Si Si O O O O O Si O O Si O O O Si O O O Si O O Si Si O O O O Si O O O O Si O Si O Si O Si O O O O O Si O Si Si Si O O Si Si O O O O O O Si O O O O O Si O Si Si O Si O O O O Hf O Hf Hf Hf O O O O O O Hf Hf Hf O O O Hf Hf Hf O O O O O Hf O O O O Hf Hf O O Hf O Hf O O O Hf Hf O O O Hf Hf O O Hf O Hf Hf O Hf O Hf O O O O O O O O O O O O O In O O O In Th O O Th O O O O In Th O O Th O In O", "tags": "0001110101000000110010010001101100011110110111111000000001011011000101102221221221121121121221121121222211112222121212121211112221221111111122221111111111111111111111", "positions_angstrom": [[7.484, 8.54, 6.106], [7.099, 0.85, 6.095], [1.597, 6.34, 5.764], [3.587, 1.596, 10.41], [2.497, 2.992, 13.452], [6.553, 8.718, 11.557], [4.735, 9.194, 8.773], [0.794, 6.487, 12.062], [6.748, 2.186, 5.228], [9.868, 2.669, 11.364], [2.865, 2.581, 6.231], [6.34, 3.605, 7.339], [8.898, 7.745, 6.153], [1.711, 3.65, 5.794], [1.023, 4.974, 6.405], [5.766, 0.5, 6.994], [0.563, 2.381, 16.642], [1.885, 5.495, 12.776], [5.43, 6.338, 5.87], [4.28, 2.982, 5.591], [6.096, 0.748, 12.004], [6.027, 9.98, 8.245], [9.657, 0.68, 7.925], [9.848, 4.542, 9.554], [5.428, 6.012, 7.485], [2.886, 7.628, 7.721], [1.308, 4.886, 8.007], [2.077, 4.484, 13.976], [1.026, 6.244, 10.471], [9.919, 5.189, 6.214], [6.616, 0.178, 9.542], [5.906, 3.47, 11.791], [6.574, 5.019, 8.122], [10.076, 2.051, 8.719], [5.82, 3.424, 5.798], [8.527, 0.061, 11.043], [6.886, 10.245, 11.067], [3.18, 9.776, 12.283], [7.258, 5.729, 14.949], [6.456, 7.503, 5.44], [1.567, 3.135, 9.996], [7.661, 2.141, 13.651], [7.07, 8.876, 7.654], [9.911, 6.366, 12.862], [5.276, 4.677, 10.818], [6.441, 4.951, 9.718], [6.589, 3.299, 13.286], [1.919, 9.178, 11.456], [9.703, 9.561, 10.415], [3.097, 2.569, 7.83], [2.08, 8.963, 5.635], [1.762, 10.338, 6.465], [2.645, 7.499, 6.116], [8.332, 1.097, 7.115], [2.472, 10.2, 7.909], [7.482, 9.965, 5.294], [10.321, 6.966, 8.164], [2.539, 8.628, 10.083], [4.007, 6.961, 5.427], [0.388, 5.706, 9.094], [0.61, 10.105, 11.105], [2.395, 1.121, 5.71], [9.595, 9.877, 8.864], [4.006, 4.093, 9.982], [0.201, 0.15, 6.794], [9.241, 6.435, 7.043], [7.943, 5.784, 7.734], [10.445, 3.059, 9.938], [3.154, 8.936, 8.643], [4.962, 5.979, 11.751], [3.067, 2.824, 9.472], [5.884, 4.93, 5.142], [6.307, 3.725, 21.634], [6.31, 7.226, 21.628], [8.835, 0.232, 21.829], [4.234, 7.391, 19.622], [8.832, 7.23, 21.826], [5.051, 0.225, 23.212], [7.05, 8.764, 18.32], [10.301, 3.728, 23.224], [3.581, 7.222, 21.819], [3.098, 5.066, 15.111], [6.048, 5.438, 16.002], [1.06, 0.238, 21.63], [2.989, 0.811, 15.052], [3.368, 5.573, 20.054], [5.052, 3.723, 23.217], [7.121, 2.155, 18.191], [10.316, 4.434, 16.653], [6.341, 1.977, 23.592], [6.393, 1.978, 16.354], [1.056, 3.726, 21.641], [10.301, 7.228, 23.212], [10.297, 8.342, 16.993], [1.36, 1.926, 14.87], [3.901, 1.971, 23.646], [3.43, 3.242, 17.482], [0.708, 4.045, 14.779], [1.092, 8.98, 23.575], [8.551, 7.382, 17.851], [2.469, 8.976, 22.107], [1.059, 7.224, 21.63], [3.585, 0.228, 21.821], [3.902, 8.973, 23.633], [0.621, 6.353, 16.528], [4.105, 0.125, 19.628], [9.707, 3.654, 19.741], [2.966, 8.945, 20.037], [9.151, 5.483, 23.645], [10.304, 0.229, 23.215], [6.312, 0.236, 21.632], [2.465, 1.976, 22.12], [1.476, 7.942, 12.384], [6.34, 8.976, 23.579], [8.246, 5.187, 19.877], [7.717, 5.478, 22.117], [3.828, 9.71, 15.941], [8.832, 3.729, 21.838], [0.516, 4.484, 18.512], [3.902, 5.478, 23.643], [7.514, 5.601, 18.042], [7.72, 8.98, 22.116], [7.259, 4.692, 13.716], [3.826, 7.85, 14.92], [9.36, 0.192, 19.597], [5.795, 9.44, 16.744], [5.05, 7.223, 23.207], [2.464, 5.473, 22.12], [9.154, 8.979, 23.644], [2.58, 6.837, 16.182], [1.091, 5.48, 23.591], [7.717, 1.979, 22.122], [3.54, 7.136, 17.798], [8.209, 2.064, 20.017], [8.069, 9.149, 20.021], [8.544, 5.459, 15.958], [10.523, 9.566, 18.497], [6.138, 4.025, 18.223], [8.712, 3.613, 17.828], [8.304, 9.825, 13.447], [9.153, 1.978, 23.651], [6.34, 5.477, 23.584], [1.093, 1.975, 23.594], [3.581, 3.724, 21.834], [3.292, 0.213, 17.785], [8.548, 7.894, 12.756], [8.96, 9.248, 15.99], [5.214, 2.94, 14.112], [1.796, 8.716, 16.238], [4.924, 3.624, 16.069], [4.377, 3.689, 19.541], [6.106, 6.865, 18.699], [10.631, 1.831, 19.372], [4.084, 1.379, 12.559], [2.913, 1.914, 20.008], [7.982, 0.291, 18.016], [9.358, 8.092, 10.853], [5.414, 9.154, 19.451], [1.849, 1.811, 18.15], [4.901, 7.914, 12.94], [5.489, 1.628, 19.236], [5.15, 9.976, 14.249], [7.248, 0.053, 15.208], [7.043, 7.18, 14.17], [9.23, 1.259, 12.616], [10.631, 0.862, 13.99]]}, "run_times": ["melt and quench of 2 cells with the learned potential PET-MAD, 64 runs (166 atoms): 2,127 to 7,478 s each on 4 vCPUs (AMD EPYC, Intel Xeon).", "r²SCAN relaxation, 128 runs (166 atoms): 109 to 1,569 s each on 16 vCPUs (AMD EPYC, Intel Xeon).", "HSE06 single point, 4 runs (166 atoms): 486 to 1,029 s each on 16 vCPUs (AMD EPYC, Intel Xeon)."]}